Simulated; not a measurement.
{"formula": "Ba3V4S13", "space_group": "C2/c", "property": "effective masses", "method": {"name": "r²SCAN+rVV10 without spin–orbit coupling or phonons, as the bare bands' conductivity masses, averaged over each edge's carriers at 300 K", "program": "The DFT code and BoltzTraP2 26.3.1"}, "notes": ["A carrier's mass is the harmonic mean over directions.", "The distance to the next band is the least at one k-point, among the states within 0.1 eV of the edge.", "A density-of-states mass gives the effective density of states at 300 K, and can lie under the conductivity mass where a band isn't parabolic.", "Coordinates of k are in the reciprocal axes of the conventional cell.", "The remaining notes are on the crystal's structure and ground state.", "The gap in r²SCAN+rVV10 is typically 20 to 30% too narrow, by our tests."], "caution": "Some of these results are doubtful; see the notes after them.", "structure": {"cell": {"a": 18.999, "b": 10.754, "c": 11.48, "beta": 115.98}, "sites": [["Ba", "4e", 0, 0.0635, 0.25], ["Ba", "8f", 0.2214, 0.121, 0.6997], ["V", "8f", 0.0922, 0.1886, 0.0247], ["V", "8f", 0.1085, 0.4955, 0.3742], ["S", "4e", 0, 0.39, 0.25], ["S", "8f", 0.0283, 0.1483, 0.5547], ["S", "8f", 0.1023, 0.3945, 0.0309], ["S", "8f", 0.1506, 0.1432, 0.2256], ["S", "8f", 0.1506, 0.0893, 0.9334], ["S", "8f", 0.1519, 0.4016, 0.767], ["S", "8f", 0.1847, 0.3519, 0.4726]], "relaxed_in": "r²SCAN+rVV10", "starting_structure": "a calculated one from the Open Quantum Materials Database"}, "values": {"electron_mass_mₑ": 17, "electron_masses_by_direction_mₑ": {"along b": 15, "at 16° from the normal to the bc plane": 15, "at 16° from c": 22}, "electron_density_of_states_mass_mₑ": 9.2, "effective_density_of_conduction_states_at_300_K_per_cm3": 7e+20, "conduction_bottom_at": "zone-boundary point k = (1, 0, 0)", "distance_to_the_next_conduction_band_eV": 0.0, "hole_mass_mₑ": 2.9, "hole_masses_by_direction_mₑ": {"at 8° from the normal to the bc plane": 2.3, "along b": 2.5, "at 8° from c": 5.2}, "hole_density_of_states_mass_mₑ": 2.5, "effective_density_of_valence_states_at_300_K_per_cm3": 9.8e+19, "valence_top_at": "Γ", "distance_to_the_next_valence_band_eV": 0.0}, "ground_state": {"method": "r²SCAN+rVV10", "program": "dft", "energy_above_hull_meV_per_atom": 110, "magnetic_order": "none"}, "notes_on_the_results": {"on_the_method": {"known_error": "We have no test on bands as narrow as its electrons', whose masses depend strongly on the functional, and whose real carriers often hop as small polarons, while in our tests the holes' masses of nine semiconductors were 13% off HSE06's."}}, "run_times": {"this_property": ["r²SCAN+rVV10 single point with band energies, 6 runs (40 atoms, 12 k-points): from 17 s (bands at 5 k-points) to 4.3 min (bands at 320 k-points) on 16 vCPUs (Intel Xeon), summing to 13 min.", "BoltzTraP2, band interpolation and Boltzmann transport (40 atoms, 16 bands, 274 irreducible k-points): 20 s on 4 vCPUs (AMD EPYC).", "Together these used 3.4 vCPU-hours."]}}